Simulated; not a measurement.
{"formula": "Hf2Pt", "space_group": "I4/mmm", "property": "plasma frequency and Fermi velocity", "method": {"name": "r²SCAN", "program": "The DFT code and BoltzTraP2 26.3.1", "known_error": "In our tests on 28 metals, its plasma frequencies missed the measured ones by 13% in the median and were mostly too high, most of all in the magnets Fe and FeSn, at 1.7 and 2.6 times the measured."}, "notes": ["BoltzTraP2 interpolated the bands from 338 irreducible k-points. The sums over the Fermi surface are at 300 K, without spin–orbit coupling. The plasma frequency is Drude's, unscreened. All electrons are taken to have one mean free path λ, which isn't calculated. Correlations that make electrons heavier are left out."], "values": {"plasma_frequency_eV": 5.32, "rms_fermi_velocity_1e5_m_per_s": 6.73, "resistivity_times_mean_free_path_1e-16_ohm_m2": 11.9, "lowest_plasma_frequency_eV": 5.22, "highest_plasma_frequency_eV": 5.37, "resistivity_times_mean_free_path_along_best_axis_1e-16_ohm_m2": 11.7, "resistivity_times_mean_free_path_along_worst_axis_1e-16_ohm_m2": 12.3}, "structure": {"cell": {"a": 3.303, "c": 10.575}, "sites": [["Hf", "4e", 0, 0, 0.3428], ["Pt", "2a", 0, 0, 0]], "relaxed_in": "r²SCAN", "starting_structure": "a calculated one from the Open Quantum Materials Database"}, "ground_state": {"method": "r²SCAN", "program": "dft", "energy_above_hull_meV_per_atom": 44, "magnetic_order": "none"}, "notes_on_the_results": {"notes": ["The plasma frequency is 5.37 eV in the ab plane and 5.22 along c, with a root mean square of 5.32. On their own k-mesh, these sums have 0.46 states per eV and atom at the Fermi level.", "The resistivity times λ is 11.7 × 10⁻¹⁶ Ω m² in the ab plane and 12.3 along c, with a harmonic mean of 11.9.", "The remaining notes are on the crystal's structure and ground state.", "The crystal lies 44 meV per atom above another structure of this formula, one built by analogy with a form of Zr₂Pt, in space group Fd-3m."]}, "run_times": {"this_property": ["r²SCAN single point with band energies, 3 runs (3 atoms, 800 k-points): from 16 s (bands at 117 k-points) to 19 s (bands at 320 k-points) on 4 vCPUs (Intel Xeon), summing to 54 s.", "BoltzTraP2, band interpolation and Boltzmann transport, 2 runs (3 atoms, 3 bands): 7 s (117 irreducible k-points) and 7 s (338 irreducible k-points) on 4 vCPUs (AMD EPYC).", "Together these used 4.5 vCPU-minutes."]}}